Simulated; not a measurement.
{"formula": "Y5PS4", "space_group": "I4/m", "property": "plasma frequency and Fermi velocity", "method": {"name": "r²SCAN", "program": "The DFT code and BoltzTraP2 26.3.1", "known_error": "In our tests on 28 metals, its plasma frequencies missed the measured ones by 13% in the median and were mostly too high, most of all in the magnets Fe and FeSn, at 1.7 and 2.6 times the measured."}, "notes": ["BoltzTraP2 interpolated the bands from 1155 irreducible k-points. The sums over the Fermi surface are at 300 K, without spin–orbit coupling. The plasma frequency is Drude's, unscreened. All electrons are taken to have one mean free path λ, which isn't calculated. Correlations that make electrons heavier are left out."], "structure": {"cell": {"a": 8.795, "c": 5.553}, "sites": [["Y", "2a", 0, 0, 0], ["Y", "8h", 0.2052, 0.4009, 0], ["P", "2b", 0, 0, 0.5], ["S", "8h", 0.0984, 0.6985, 0]], "relaxed_in": "r²SCAN", "starting_structure": "a calculated one from the Alexandria database"}, "values": {"plasma_frequency_eV": 5.62, "rms_fermi_velocity_1e5_m_per_s": 7.8, "resistivity_times_mean_free_path_1e-16_ohm_m2": 13.0, "lowest_plasma_frequency_eV": 5.44, "highest_plasma_frequency_eV": 5.98, "resistivity_times_mean_free_path_along_best_axis_1e-16_ohm_m2": 11.9, "resistivity_times_mean_free_path_along_worst_axis_1e-16_ohm_m2": 13.6}, "ground_state": {"method": "r²SCAN", "program": "dft", "energy_above_hull_meV_per_atom": 1, "magnetic_order": "none"}, "notes_on_the_results": {"notes": ["The plasma frequency is 5.44 eV in the ab plane and 5.98 along c, with a root mean square of 5.62. On their own k-mesh, these sums have 0.43 states per eV and atom at the Fermi level.", "The resistivity times λ is 13.6 × 10⁻¹⁶ Ω m² in the ab plane and 11.9 along c, with a harmonic mean of 13.0."]}, "run_times": {"this_property": ["r²SCAN single point with band energies, 7 runs (10 atoms, 256 k-points): from 7 s (bands at 168 k-points) to 23 s (bands at 1,155 k-points) on 16 vCPUs (AMD EPYC), summing to 80 s.", "BoltzTraP2, band interpolation and Boltzmann transport, 4 runs (10 atoms, 6 bands): from 10 s (56 irreducible k-points) to 15 s (1,155 irreducible k-points) on 4 vCPUs (AMD EPYC), summing to 47 s.", "Together these used 24 vCPU-minutes."]}}